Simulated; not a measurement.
{"formula": "Li4AmSb2", "space_group": "R-3m", "property": "relaxed structure and formation energy", "method": {"name": "r²SCAN", "program": "dft", "known_error": "On compounds of Pa to Cm in our tests, with or without rVV10, it missed over 50 measured formation enthalpies by 0.07 to 0.08 eV per atom and 147 volumes by 2.2% on average."}, "notes": ["DFT took every step of the relaxation. No distortion of lower symmetry was looked for, except any that an order of spins or orbitals brings, so the crystal may be unstable against one.", "The hull is built from a list of measured and predicted phases of these elements, in the same method. Most of those were relaxed by a learned potential and then loosely by DFT, which in a few left the potential's cell as it was.", "In our tests the cohesive energies of Th to Cm missed by up to 1 eV per atom.", "The density takes Am's mass number as 243.", "The states at the Fermi level are averaged over about 0.1 eV.", "A label such as Li1 counts that element's sites, in the structure's order.", "Our list of phases has no other structure of this formula, so none was compared.", "Nearly all the compounds of Am from which the hull is built are copies of like elements' compounds, so a missing competing phase is likelier than usual.", "A partly filled 5f shell has several states in r²SCAN, and a calculation can end in one that is up to 0.1 eV per atom above the lowest, with another gap and another ranking of the magnetic orders. In our tests, r²SCAN's volumes for metals with moments on americium ran from 4 to 15% too large. In our tests against measurement, r²SCAN bound trivalent americium too weakly, by about 0.8 eV for each Am atom, and tetravalent by 0.4. So it can make americium divalent where it really isn't.", "The moments on americium are the spins alone, without the orbital moment. In trivalent americium, the usual kind, the orbital moment cancels the spin, so americium may really have no moment.", "Americium has no stable isotope, so this crystal is radioactive.", "r²SCAN can give a metal moments that are too large, or that the real one lacks, and can choose the wrong order."], "structure": {"cell": {"a": 4.669, "c": 24.738}, "sites": [["Li", "6c", 0, 0, 0.1364], ["Li", "6c", 0, 0, 0.425], ["Am", "3a", 0, 0, 0], ["Sb", "6c", 0, 0, 0.2512]], "relaxed_in": "r²SCAN", "before_relaxation": {"source": "a guess, made by putting other elements into another crystal's structure, with its cell estimated from like compounds, by learned potentials and a fit to DFT's volumes", "space_group": "R-3m", "cell": {"a": 4.65, "c": 24.697}, "sites": [["Li", "6c", 0, 0, 0.1364], ["Li", "6c", 0, 0, 0.4251], ["Am", "3a", 0, 0, 0], ["Sb", "6c", 0, 0, 0.25]]}}, "values": {"formation_energy_eV_per_atom": -0.834, "energy_above_hull_meV_per_atom": 13, "cohesive_energy_eV_per_atom": 2.79, "band_gap_eV": 0.0, "states_at_fermi_level_per_eV_per_atom": 0.12, "unenhanced_sommerfeld_coefficient_mJ_per_K2_per_mol_of_atoms": 0.28, "density_g_per_cm3": 5.49, "volume_Å3_per_atom": 22.24, "magnetic_order": "ferromagnetic", "kind_of_order_is_decided_in_this_method": true, "net_moment_μB_per_formula_unit": 7.0, "formation_energy_with_spin_orbit_eV_per_atom": -0.819, "band_gap_with_spin_orbit_eV": 0.0, "states_at_fermi_level_with_spin_orbit_per_eV_per_atom": null, "dimensions_of_bonding": 3, "is_polar": false, "nearest_neighbours_Å": {"Li–Sb": 2.71, "Li–Am": 3.37}, "neighbours": {"Li1": "4 Sb (1 at 2.84 and 3 at 3.01 Å), 6 Li (3 at 2.91 and 3 at 3.08 Å) and 1 Am at 3.37 Å", "Li2": "3 Sb at 2.71 Å, 3 Li at 2.91 Å and 3 Am at 3.52 Å", "Am": "8 Li (2 at 3.37 and 6 at 3.52 Å) and 6 Sb at 3.38 Å", "Sb": "7 Li (3 at 2.71, 1 at 2.84 and 3 at 3.01 Å) and 3 Am at 3.38 Å"}, "lowest_mixture_of_other_formulas": [{"formula": "Li3Sb", "space_group": "P6_3/mmc", "share_of_atoms": 0.571, "formation_energy_eV_per_atom": -0.742, "structure_is_from": "the Materials Project"}, {"formula": "LiAmSb", "space_group": "Pnma", "share_of_atoms": 0.429, "formation_energy_eV_per_atom": -0.984, "structure_is_by_analogy": true}], "energy_above_that_mixture_meV_per_atom": 13}, "notes_on_the_results": {"notes": ["The values with spin–orbit coupling rest on a further run, with no atom moved and the spins started along c. All the others leave it out. With Pa to Cm we haven't tested the coupling's effect on the formation energy, which can differ much between functionals. The states vary steeply with energy near the Fermi level, so their average can be far from the density at that level itself.", "The formation energy is relative to bcc Li, distorted double hcp Am (antiferromagnetic in r²SCAN, unlike the real metal) and rhombohedral Sb.", "The relaxed crystal is itself among the listed phases, one built by analogy with a form of Li₄EuSb₂.", "It has no gap, as the valence and conduction bands overlap, by at least 0.46 eV. DFT can miss strong correlation in the 5f bands of americium, so the real states at the Fermi level may be quite different.", "With spin–orbit coupling it has no gap, as the valence and conduction bands, of both spins together, overlap by at least 0.29 eV. Without it there is none, as they overlap by at least 0.46 eV. The two overlaps come from different k-points, so a change in them needn't all be the coupling's."]}, "run_times": {"relaxation_and_ground_state": ["r²SCAN single point, 4 runs (7 atoms, spin-polarised): from 15 s (392 k-points, light settings) to 42 s (578 k-points) on 4 vCPUs (AMD EPYC), summing to 1.9 min.", "r²SCAN single point, 6 runs (spin-polarised): from 5 s (14 atoms, 169 k-points, light settings) to 56 s (28 atoms, 400 k-points, light settings) on 16 vCPUs (AMD EPYC), summing to 2.2 min.", "r²SCAN relaxation (7 atoms, 256 k-points, spin-polarised, 4 steps): 14 s on 16 vCPUs (AMD EPYC).", "r²SCAN single point with band energies, 2 runs (7 atoms, 578 k-points, spin-polarised): 15 s (bands at 154 k-points) and 23 s (bands at 522 k-points) on 16 vCPUs (AMD EPYC).", "r²SCAN single point with band energies (7 atoms, 578 k-points, bands at 8 k-points, spin-polarised): 60 s on 4 vCPUs (AMD EPYC).", "r²SCAN single point with density of states (7 atoms, 108 k-points, 864-point k-mesh for the density of states, spin-polarised): 8 s on 16 vCPUs (AMD EPYC).", "r²SCAN+SOC single point with density of states (7 atoms, 108 k-points, 864-point k-mesh for the density of states): 22 s on 16 vCPUs (AMD EPYC).", "r²SCAN+SOC single point with band energies (7 atoms, 108 k-points, bands at 13 k-points): 42 s on 4 vCPUs (AMD EPYC).", "Together these used 71 vCPU-minutes."]}}